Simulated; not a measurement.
{"formula": "Ni3Fe2V(PO4)6", "space_group": "R3", "property": "relaxed structure and formation energy", "method": {"name": "r²SCAN+U (U = 2.4 eV on Ni, 2.5 eV on Fe and 1 eV on V)", "program": "dft", "known_error": "On oxides and halides with a U in our tests, it missed measured formation enthalpies by 0.03 eV per atom and volumes by 1% on average. Its competing phases and elements may have used any of our builds. Put on one zero, their energies agreed within 0.13 meV per atom in nine of ten, but about one magnetic run in fifty ended in another state."}, "notes": ["A learned potential took the relaxation's first steps, and DFT finished it. No distortion of lower symmetry was looked for, except any that an order of spins or orbitals brings, so the crystal may be unstable against one.", "The hull is built from a list of measured and predicted phases of these elements, in the same method. Most of those were relaxed by a learned potential and then loosely by DFT, which in a few left the potential's cell as it was.", "The energies of the metals with a U, and of O₂, F₂ and Cl₂, each have a shift that is fitted to measured formation enthalpies.", "The states at the Fermi level are averaged over about 0.1 eV.", "A label such as Ni1 counts that element's sites, in the structure's order.", "The formation energy is relative to Ni's fitted energy, Fe's fitted energy, V's fitted energy, black P (measured enthalpies usually start from red P or else from white P, which lies higher) and O₂'s fitted energy.", "r²SCAN+U can choose the wrong magnetic order, or give one to a crystal that really has none."], "caution": "Some of these results are doubtful; see the notes after them.", "structure": {"cell": {"a": 8.545, "c": 19.934}, "sites": [["Ni", "3a", 0, 0, 0], ["Ni", "3a", 0, 0, 0.2144], ["Ni", "3a", 0, 0, 0.4979], ["Fe", "3a", 0, 0, 0.3586], ["Fe", "3a", 0, 0, 0.8581], ["V", "3a", 0, 0, 0.709], ["P", "9b", 0.0377, 0.6692, 0.7728], ["P", "9b", 0.0375, 0.3689, 0.2706], ["O", "9b", 0.0041, 0.8368, 0.7796], ["O", "9b", 0.0164, 0.186, 0.2907], ["O", "9b", 0.0194, 0.1898, 0.6659], ["O", "9b", 0.1315, 0.6743, 0.8366], ["O", "9b", 0.1359, 0.6784, 0.7093], ["O", "9b", 0.1485, 0.4559, 0.2102], ["O", "9b", 0.1616, 0.6719, 0.0952], ["O", "9b", 0.1665, 0.4836, 0.5938]], "relaxed_in": "r²SCAN+U (U = 2.4 eV on Ni, 2.5 eV on Fe and 1 eV on V)", "before_relaxation": {"source": "a calculated one from the Alexandria database", "space_group": "R3", "cell": {"a": 8.634, "c": 20.222}, "sites": [["Ni", "3a", 0, 0, 0], ["Ni", "3a", 0, 0, 0.214], ["Ni", "3a", 0, 0, 0.499], ["Fe", "3a", 0, 0, 0.3591], ["Fe", "3a", 0, 0, 0.8589], ["V", "3a", 0, 0, 0.7101], ["P", "9b", 0.0368, 0.6687, 0.7723], ["P", "9b", 0.0378, 0.3677, 0.2711], ["O", "9b", 0.005, 0.8369, 0.7805], ["O", "9b", 0.0118, 0.183, 0.2909], ["O", "9b", 0.0171, 0.1904, 0.6662], ["O", "9b", 0.1294, 0.6695, 0.8357], ["O", "9b", 0.1402, 0.6847, 0.7102], ["O", "9b", 0.1526, 0.4522, 0.2118], ["O", "9b", 0.1603, 0.6709, 0.0945], ["O", "9b", 0.1665, 0.4812, 0.5933]]}}, "values": {"formation_energy_eV_per_atom": -2.052, "energy_above_hull_meV_per_atom": 109, "band_gap_eV": 0.0, "states_at_fermi_level_per_eV_per_atom": 0.18, "unenhanced_sommerfeld_coefficient_mJ_per_K2_per_mol_of_atoms": 0.43, "density_g_per_cm3": 3.59, "volume_Å3_per_atom": 11.67, "magnetic_order": "ferrimagnetic", "kind_of_order_is_decided_in_this_method": false, "net_moment_μB_per_formula_unit": 5.0, "dimensions_of_bonding": 3, "is_polar": true, "nearest_neighbours_Å": {"P–O": 1.48, "V–O": 1.77, "Ni–O": 1.93, "Fe–O": 2.03}, "neighbours": {"Ni1": "6 O (3 at 1.94 and 3 at 2.09 Å) [NiO₆ octahedron, angles 77 to 102°]", "Ni2": "6 O (3 at 1.97 and 3 at 2.15 Å) [NiO₆ octahedron, angles 76 to 101°]", "Ni3": "6 O (3 at 1.93 and 3 at 2.03 Å) [NiO₆ octahedron, angles 79 to 100°]", "Fe1": "6 O at 2.04 Å [FeO₆ octahedron, angles 78 to 102°]", "Fe2": "6 O (3 at 2.03 and 3 at 2.11 Å)", "V": "6 O (3 at 1.77 and 3 at 1.99 Å) [VO₆ octahedron, uneven bonds, angles 76 to 98°]", "P1 and P2": "4 O at 1.48 to 1.60 Å", "O1": "1 P at 1.60 Å, 1 V at 1.99 Å and 1 Fe at 2.11 Å", "O2, O7 and O8": "1 P at 1.53 to 1.56 Å, 1 Fe at 2.03 to 2.04 Å and 1 Ni at 2.03 to 2.15 Å", "O3": "1 P at 1.59 Å and 1 V at 1.77 Å (P–O–V 156°)", "O4, O5 and O6": "1 P at 1.48 to 1.50 Å and 1 Ni at 1.93 to 1.97 Å (P–O–Ni 148 to 151°)"}, "shortest_distances_of_other_pairs_Å": {"Ni–Fe": 2.78, "Fe–V": 2.97}, "lowest_mixture_of_other_formulas": [{"formula": "Ni2P2O7", "space_group": "P2_1/c", "share_of_atoms": 0.458, "formation_energy_eV_per_atom": -2.1, "structure_is_from": "the Materials Project"}, {"formula": "FePO4", "space_group": "P-1", "share_of_atoms": 0.333, "formation_energy_eV_per_atom": -2.197, "structure_is_from": "the Materials Project"}, {"formula": "VO(PO4)", "space_group": "P4/n", "share_of_atoms": 0.194, "formation_energy_eV_per_atom": -2.397, "structure_is_from": "the Materials Project"}, {"formula": "O2", "share_of_atoms": 0.014}], "energy_above_that_mixture_meV_per_atom": 109}, "notes_on_the_results": {"notes": ["Through its 6 O, each Ni shares a face with 1 Fe, and corners with 6 P. Through its 6 O, Fe1 shares faces with 2 Ni, and corners with 6 P. Through its 6 O, Fe2 shares faces with 1 Ni and 1 V, and corners with 6 P. Through its 6 O, V shares a face with 1 Fe, and corners with 6 P. Through its 4 O, each P shares corners with 3 Ni, 2 Fe and 1 V.", "The FePO₄ in the mixture lies 17 meV per atom below a measured form, which is in space group P3_121 (COD 1518115).", "No other structure of this formula was found to lie lower.", "The magnetic order is undecided, since the lowest states are too close to rank with confidence.", "Occupations of the d shells' natural orbitals, out of 1 for each spin, with U = 2.5 eV on Fe and 2.4 eV on Ni and 1 eV on V: Ni1, majority 1.00 × 3, 0.96 × 2 and minority 1.00 × 3, 0.13 × 2; Ni2, majority 1.00 × 3, 0.99 × 2 and minority 1.00 × 2, 0.99, 0.12 × 2; Ni3, majority 1.00 × 3, 0.94 × 2 and minority 0.99 × 3, 0.15 × 2; Fe1, majority 1.00, 0.99 × 4 and minority 0.21 × 2, 0.10 × 2, 0.07. Other sites are left out.", "The electrons with a U may settle in several states, and this is the lowest that a search found in this cell.", "Its Fermi level lies about 0.1 eV below a gap of about 1.0 eV, with 1 hole between them for every 36 atoms.", "The crystal comes out as a metal with its U, which suits insulators: a U favours moments, and an order of charges or orbitals that would open a gap can be missed."]}, "run_times": {"relaxation_and_ground_state": ["The learned potential PET-OMat, first guess at the structure, which DFT may not use (36 atoms): 14 s on 4 vCPUs (AMD EPYC).", "r²SCAN+U single point, 25 runs: from 10 s (36 atoms, 3×3×3 k-mesh, spin-polarised) to 2.5 min (36 atoms, 6×6×6 k-mesh, spin-polarised) on 16 vCPUs, summing to 14 min.", "r²SCAN+U single point, 2 runs (36 atoms, 16 k-points, spin-polarised, light settings): 20 to 21 s each on 4 vCPUs (AMD EPYC).", "r²SCAN+U search for the lowest filling of the orbitals, 2 runs (36 atoms, 9 k-points, spin-polarised, light settings): 39 s to 7.8 min each on 4 vCPUs.", "r²SCAN+U relaxation, 3 runs (spin-polarised, 8 steps): from 50 s (36 atoms, 98 k-points) to 2.7 min (72 atoms, 49 k-points) on 16 vCPUs, summing to 5.2 min.", "r²SCAN+U single point with band energies, 2 runs (36 atoms, 6×6×6 k-mesh, spin-polarised): 57 s (bands at 19 k-points) and 90 s (bands at 90 k-points) on 16 vCPUs (AMD EPYC).", "Together these used 6.4 vCPU-hours."]}}